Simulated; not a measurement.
{"series": "Ions by the loss of Me from RhMeX, in the gas", "what_changes": "the ligand X", "about": "These values are gathered from the members' own records, and the series may have further members that aren't given here. A pair of members is compared in the methods that have both. The methods disagree on it if two put it in opposite orders, each by more than any stated margin, and it's otherwise too close to tell if one is within that margin. Signs are counted likewise. A percentage is null where the mean size is within the margin. Agreement between methods doesn't show that they're right.", "quantities": [{"quantity": "the threshold at 0 K of dissociative attachment, with the electron on what is lost, in eV", "methods_and_checks": ["A threshold is the least energy that an electron has to bring for the parts at rest, with no barrier or resonance calculated, and a negative one means that the step gives out energy. Single points in PySCF, in a triple-zeta basis with diffuse functions (quadruple zeta for CCSD(T)), on ωB97X-D3(BJ) structures, with a shared spin–orbit shift and, unless the value is vertical, zero-point energy. A member may never have been made. Each ion has the lowest form that any start reached. Other isomers weren't searched for, and may lie lower. Thresholds of attachment aren't checked against measurements."], "members": [{"member": "e⁻ + RhMe2 → RhMe + CH3⁻ (X = Me)", "note": "The singlet of RhMe lies too close to its triplet to be sure of its spin.", "ωB97M-V": 2.27, "PBE0-D3(BJ)": 2.39, "r²SCAN-D4": 2.49, "B2GP-PLYP-D3(BJ)": 2.43, "CCSD(T)": 2.36}, {"member": "e⁻ + RhMeF → RhF + CH3⁻ (X = F)", "note": "In r²SCAN-D4, RhF slid away from the electronic state that it started in.", "ωB97M-V": 2.04, "PBE0-D3(BJ)": 2.28, "r²SCAN-D4": 2.4, "B2GP-PLYP-D3(BJ)": 2.24, "CCSD(T)": 2.2}, {"member": "e⁻ + RhMeCl → RhCl + CH3⁻ (X = Cl)", "ωB97M-V": 2.0, "PBE0-D3(BJ)": 2.2, "r²SCAN-D4": 2.34, "B2GP-PLYP-D3(BJ)": 2.19, "CCSD(T)": 2.16}], "agreement": {"margin": 0.05, "all methods": {"on_each_member's_sign": {"agree": 3, "disagree": 0}, "on_each_pair's_order": {"agree": 2, "disagree": 0, "too_close_to_tell": 1}}, "PBE0-D3(BJ) against ωB97M-V": {"on_each_member's_sign": {"agree": 3, "disagree": 0}, "on_each_pair's_order": {"agree": 2, "disagree": 0, "too_close_to_tell": 1}, "mean_difference": 0.187, "mean_absolute_difference_as_percent_of_the_mean_size": 8.9, "mean_absolute_difference_in_changes_between_members_as_percent_of_their_mean_size": 44.4}, "r²SCAN-D4 against ωB97M-V": {"on_each_member's_sign": {"agree": 3, "disagree": 0}, "on_each_pair's_order": {"agree": 2, "disagree": 0, "too_close_to_tell": 1}, "mean_difference": 0.307, "mean_absolute_difference_as_percent_of_the_mean_size": 14.6, "mean_absolute_difference_in_changes_between_members_as_percent_of_their_mean_size": 51.9}, "B2GP-PLYP-D3(BJ) against ωB97M-V": {"on_each_member's_sign": {"agree": 3, "disagree": 0}, "on_each_pair's_order": {"agree": 2, "disagree": 0, "too_close_to_tell": 1}, "mean_difference": 0.183, "mean_absolute_difference_as_percent_of_the_mean_size": 8.7, "mean_absolute_difference_in_changes_between_members_as_percent_of_their_mean_size": 14.8}, "CCSD(T) against ωB97M-V": {"on_each_member's_sign": {"agree": 3, "disagree": 0}, "on_each_pair's_order": {"agree": 2, "disagree": 0, "too_close_to_tell": 1}, "mean_difference": 0.137, "mean_absolute_difference_as_percent_of_the_mean_size": 6.5, "mean_absolute_difference_in_changes_between_members_as_percent_of_their_mean_size": 25.9}}}, {"quantity": "the threshold at 0 K of dissociative ionisation, in eV", "methods_and_checks": ["A threshold is the least energy that an electron has to bring for the parts at rest, with no barrier or resonance calculated, and a negative one means that the step gives out energy. Single points in PySCF, in a triple-zeta basis with diffuse functions (quadruple zeta for CCSD(T)), on ωB97X-D3(BJ) structures, with a shared spin–orbit shift and, unless the value is vertical, zero-point energy. A member may never have been made. Each ion has the lowest form that any start reached. Other isomers weren't searched for, and may lie lower. The check that follows covers only the members that are marked as within it. On 16 measured thresholds of dissociative ionisation (of halomethanes, three hydrides and three carbonyls), ωB97M-V is off by a mean of 0.25 eV (2.1%), which passes the limit of 3% that was set beforehand, as do its trends."], "members": [{"member": "e⁻ + RhMe2 → RhMe⁺ + CH3 + 2 e⁻ (X = Me)", "note": "In the reference determinant of CCSD(T), RhMe⁺ is a mixture of spins (⟨S²⟩ is 0.96, against 0.75 for a pure doublet), which makes CCSD(T) and B2GP-PLYP-D3(BJ) less sure.", "ωB97M-V": 10.0, "PBE0-D3(BJ)": 10.21, "r²SCAN-D4": 10.34, "B2GP-PLYP-D3(BJ)": 10.39, "CCSD(T)": 10.28}, {"member": "e⁻ + RhMeF → RhF⁺ + CH3 + 2 e⁻ (X = F)", "ωB97M-V": 11.26, "PBE0-D3(BJ)": 11.27, "r²SCAN-D4": 11.28, "B2GP-PLYP-D3(BJ)": 11.36, "CCSD(T)": 11.36}, {"member": "e⁻ + RhMeCl → RhCl⁺ + CH3 + 2 e⁻ (X = Cl)", "ωB97M-V": 11.08, "PBE0-D3(BJ)": 11.03, "r²SCAN-D4": 10.99, "B2GP-PLYP-D3(BJ)": 11.19, "CCSD(T)": 11.16}], "agreement": {"margin": 0.05, "all methods": {"on_each_member's_sign": {"agree": 3, "disagree": 0}, "on_each_pair's_order": {"agree": 3, "disagree": 0}}, "PBE0-D3(BJ) against ωB97M-V": {"on_each_member's_sign": {"agree": 3, "disagree": 0}, "on_each_pair's_order": {"agree": 3, "disagree": 0}, "mean_difference": 0.0567, "mean_absolute_difference_as_percent_of_the_mean_size": 0.8, "mean_absolute_difference_in_changes_between_members_as_percent_of_their_mean_size": 20.6}, "r²SCAN-D4 against ωB97M-V": {"on_each_member's_sign": {"agree": 3, "disagree": 0}, "on_each_pair's_order": {"agree": 3, "disagree": 0}, "mean_difference": 0.09, "mean_absolute_difference_as_percent_of_the_mean_size": 1.4, "mean_absolute_difference_in_changes_between_members_as_percent_of_their_mean_size": 34.1}, "B2GP-PLYP-D3(BJ) against ωB97M-V": {"on_each_member's_sign": {"agree": 3, "disagree": 0}, "on_each_pair's_order": {"agree": 3, "disagree": 0}, "mean_difference": 0.2, "mean_absolute_difference_as_percent_of_the_mean_size": 1.9, "mean_absolute_difference_in_changes_between_members_as_percent_of_their_mean_size": 23.0}, "CCSD(T) against ωB97M-V": {"on_each_member's_sign": {"agree": 3, "disagree": 0}, "on_each_pair's_order": {"agree": 3, "disagree": 0}, "mean_difference": 0.153, "mean_absolute_difference_as_percent_of_the_mean_size": 1.4, "mean_absolute_difference_in_changes_between_members_as_percent_of_their_mean_size": 15.9}}}, {"quantity": "the threshold at 0 K of dissociative attachment, with the electron on what remains, in eV", "methods_and_checks": ["A threshold is the least energy that an electron has to bring for the parts at rest, with no barrier or resonance calculated, and a negative one means that the step gives out energy. Single points in PySCF, in a triple-zeta basis with diffuse functions (quadruple zeta for CCSD(T)), on ωB97X-D3(BJ) structures, with a shared spin–orbit shift and, unless the value is vertical, zero-point energy. A member may never have been made. Each ion has the lowest form that any start reached. Other isomers weren't searched for, and may lie lower. Thresholds of attachment aren't checked against measurements."], "members": [{"member": "e⁻ + RhMe2 → RhMe⁻ + CH3 (X = Me)", "note": "In the reference determinant of CCSD(T), RhMe⁻ is a mixture of spins (⟨S²⟩ is 1.18, against 0.75 for a pure doublet), which makes CCSD(T) and B2GP-PLYP-D3(BJ) less sure.", "ωB97M-V": 1.52, "PBE0-D3(BJ)": 1.52, "r²SCAN-D4": 1.42, "B2GP-PLYP-D3(BJ)": 1.71, "CCSD(T)": 1.45}, {"member": "e⁻ + RhMeF → RhF⁻ + CH3 (X = F)", "note": "The methods disagree on the spin of RhF⁻: the doublet is lower in ωB97M-V, by up to 0.05 eV. The relaxed RhF⁻ is taken as the quartet in every method. In r²SCAN-D4, RhF⁻ slid away from the electronic state that it started in.", "ωB97M-V": 1.01, "PBE0-D3(BJ)": 0.93, "r²SCAN-D4": 0.85, "B2GP-PLYP-D3(BJ)": 0.93, "CCSD(T)": 0.91}, {"member": "e⁻ + RhMeCl → RhCl⁻ + CH3 (X = Cl)", "note": "In ωB97M-V, RhCl⁻ is a mixture of spins (⟨S²⟩ is 1.00, against 0.75 for a pure doublet), and no energy is corrected for that.", "ωB97M-V": 0.54, "PBE0-D3(BJ)": 0.63, "r²SCAN-D4": 0.57, "B2GP-PLYP-D3(BJ)": 0.73, "CCSD(T)": 0.63}], "agreement": {"margin": 0.05, "all methods": {"on_each_member's_sign": {"agree": 3, "disagree": 0}, "on_each_pair's_order": {"agree": 3, "disagree": 0}}, "PBE0-D3(BJ) against ωB97M-V": {"on_each_member's_sign": {"agree": 3, "disagree": 0}, "on_each_pair's_order": {"agree": 3, "disagree": 0}, "mean_difference": 0.00333, "mean_absolute_difference_as_percent_of_the_mean_size": 5.5, "mean_absolute_difference_in_changes_between_members_as_percent_of_their_mean_size": 17.3}, "r²SCAN-D4 against ωB97M-V": {"on_each_member's_sign": {"agree": 3, "disagree": 0}, "on_each_pair's_order": {"agree": 3, "disagree": 0}, "mean_difference": -0.0767, "mean_absolute_difference_as_percent_of_the_mean_size": 9.4, "mean_absolute_difference_in_changes_between_members_as_percent_of_their_mean_size": 19.4}, "B2GP-PLYP-D3(BJ) against ωB97M-V": {"on_each_member's_sign": {"agree": 3, "disagree": 0}, "on_each_pair's_order": {"agree": 3, "disagree": 0}, "mean_difference": 0.1, "mean_absolute_difference_as_percent_of_the_mean_size": 15.0, "mean_absolute_difference_in_changes_between_members_as_percent_of_their_mean_size": 27.6}, "CCSD(T) against ωB97M-V": {"on_each_member's_sign": {"agree": 3, "disagree": 0}, "on_each_pair's_order": {"agree": 3, "disagree": 0}, "mean_difference": -0.0267, "mean_absolute_difference_as_percent_of_the_mean_size": 8.5, "mean_absolute_difference_in_changes_between_members_as_percent_of_their_mean_size": 19.4}}}]}